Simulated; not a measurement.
{"formula": "YPt2CuSi2", "space_group": "P-3m1", "property": "relaxed structure and formation energy", "method": {"name": "r²SCAN", "program": "our DFT code", "known_error": "On alloys and other crystals with few anions or none in our tests, it missed measured formation enthalpies by 0.05 eV per atom and volumes by 1.5% on average. Its competing phases and elements may have used any of our builds. Put on one zero, their energies agreed within 0.13 meV per atom in nine of ten, but about one magnetic run in fifty ended in another state."}, "notes": ["A learned potential took the relaxation's first steps, and DFT finished it. No distortion of lower symmetry was looked for, except any that an order of spins or orbitals brings, so the crystal may be unstable against one.", "The values with spin–orbit coupling rest on a further run, with no atom moved. All the others leave it out. In our tests on six compounds, our DFT code and VASP differed by 0.01 eV per atom on average in the coupling's effect on the formation energy.", "The hull is built from a list of measured and predicted phases of these elements, in the same method. Most of those were relaxed by a learned potential and then loosely by DFT, which in a few left the potential's cell as it was.", "In our tests the cohesive energies of 22 transition metals missed by 0.4 eV per atom on average, and a compound carries its elements' errors in proportion.", "The states at the Fermi level are averaged over about 0.1 eV.", "The formation energy is relative to hcp Y (ferromagnetic in r²SCAN, unlike the real metal; the moments lower that metal by about 40 meV per Y atom), fcc Pt, fcc Cu and diamond Si.", "Our list of phases has no other structure of this formula, so none was compared."], "values": {"formation_energy_eV_per_atom": -0.892, "energy_above_hull_meV_per_atom": 81, "cohesive_energy_eV_per_atom": 5.68, "band_gap_eV": 0.0, "states_at_fermi_level_per_eV_per_atom": 0.46, "unenhanced_sommerfeld_coefficient_mJ_per_K2_per_mol_of_atoms": 1.07, "density_g_per_cm3": 10.01, "volume_Å3_per_atom": 16.56, "magnetic_order": "none", "formation_energy_with_spin_orbit_eV_per_atom": -0.881, "band_gap_with_spin_orbit_eV": 0.0, "states_at_fermi_level_with_spin_orbit_per_eV_per_atom": 0.45, "dimensions_of_bonding": 3, "is_polar": false, "nearest_neighbours_Å": {"Pt–Si": 2.4, "Cu–Si": 2.72, "Y–Pt": 3.14}, "neighbours": {"Y": "6 Pt at 3.14 Å, 6 Si at 3.15 Å and 2 Cu at 3.33 Å", "Pt": "4 Si (3 at 2.40 and 1 at 2.59 Å), 3 Cu at 2.73 Å and 3 Y at 3.14 Å", "Cu": "6 Si at 2.72 Å, 6 Pt at 2.73 Å and 2 Y at 3.33 Å", "Si": "4 Pt (3 at 2.40 and 1 at 2.59 Å), 3 Cu at 2.72 Å and 3 Y at 3.15 Å"}, "shortest_distances_of_other_pairs_Å": {"Si–Si": 3.51, "Pt–Pt": 3.54}, "lowest_mixture_of_other_formulas": [{"formula": "YPt2Si2", "space_group": "P4/nmm", "share_of_atoms": 0.833, "formation_energy_eV_per_atom": -1.167, "structure_is_from": "the Materials Project"}, {"formula": "Cu", "share_of_atoms": 0.167}], "energy_above_that_mixture_meV_per_atom": 81}, "structure": {"cell": {"a": 4.152, "c": 6.656}, "sites": [["Y", "1a", 0, 0, 0], ["Pt", "2d", "1/3", "2/3", 0.3041], ["Cu", "1b", 0, 0, 0.5], ["Si", "2d", "1/3", "2/3", 0.6931]], "relaxed_in": "r²SCAN", "before_relaxation": {"source": "a calculated one from the Alexandria database", "space_group": "P-3m1", "cell": {"a": 4.184, "c": 6.664}, "sites": [["Y", "1a", 0, 0, 0], ["Pt", "2d", "1/3", "2/3", 0.3049], ["Cu", "1b", 0, 0, 0.5], ["Si", "2d", "1/3", "2/3", 0.6982]]}}, "notes_on_the_results": {"notes": ["No lower state came from starting with parallel spins."]}, "run_times": {"relaxation_and_ground_state": ["The learned potential PET-MAD, first guess at the structure, which DFT may not use (6 atoms): 11 s on 4 vCPUs (Intel Xeon).", "Our DFT code, r²SCAN single point, 5 runs (6 atoms): from 10 s (144 k-points, spin-polarised) to 15 s (450 k-points, spin-polarised, light settings) on 4 vCPUs, summing to 56 s.", "Our DFT code, r²SCAN relaxation (6 atoms, 450 k-points, 6 steps): 10 s on 4 vCPUs (Intel Xeon).", "Our DFT code, r²SCAN relaxation (6 atoms, 1,125 k-points, 4 steps): 8 s on 16 vCPUs (AMD EPYC).", "Our DFT code, r²SCAN single point with band energies (6 atoms, 450 k-points, bands at 258 k-points): 24 s on 4 vCPUs (Intel Xeon).", "Our DFT code, r²SCAN single point with density of states (6 atoms, 240 k-points, 1,920-point k-mesh for the density of states): 11 s on 4 vCPUs (Intel Xeon).", "Our DFT code, r²SCAN+SOC single point with density of states (6 atoms, 240 k-points, 1,920-point k-mesh for the density of states): 15 s on 16 vCPUs (AMD EPYC).", "Together these used 14 vCPU-minutes."]}}